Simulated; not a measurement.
{"series": "Core levels after adsorption of the hydrides of C, N, O and F on bare NiAl(110)", "what_changes": "the element", "about": "These values are gathered from the members' own records, and the series may have further members that aren't given here. A pair of members is compared in the methods that have both. The methods disagree on it if two put it in opposite orders, each by more than any stated margin, and it's otherwise too close to tell if one is within that margin. Signs are counted likewise. A percentage is null where the mean size is within the margin. Agreement between methods doesn't show that they're right.", "quantities": [{"quantity": "shift of the named atom's line from the free molecule's, in eV", "methods_and_checks": ["Plane-wave PAW DFT in VASP 6.6.1, as the difference of total energies with and without a core hole, corrected on a surface for the hole's periodic images. Each functional takes the same structure, which r²SCAN+rVV10 in our DFT code relaxed, mostly from a learned potential's proposal. Each element's binding energies are tied to one measured line, so the functionals' agreement on their size shows little, and it's their changes between members that test them. The runs have a frozen core, and on our test molecules r²SCAN's 2p shifts of Al, Si, P and S were on average 6 to 7% larger than all-electron PySCF's, by up to 0.6 eV, and some metals' were off by as large a share or more. A small shift whose initial- and final-state parts nearly cancel can be off by a larger one. A member with unlike atoms of an element gives the sort that its note names. Unless the quantity names an element, that atom can be of another element from one member to the next, as the one that binds comes first. Outside metals each face has its own zero, its vacuum level, so a change of binding energy between faces includes that of their potentials, and spectra wouldn't show it as it stands. Members can differ in their site and coverage, and their own records have the known errors."], "members": [{"member": "NH3", "note": "1s of N in NH3, bonded to 3 H, and to Al of the surface; counted from free NH3's N bonded to 3 H; its sort is unchecked against measurements", "r²SCAN": -0.07, "RPBE": -0.35, "PBEsol": -0.19}, {"member": "H2O", "note": "1s of O in H2O, bonded to 2 H, and to Al of the surface; counted from free H2O's O bonded to 2 H; its sort is unchecked against measurements", "r²SCAN": -0.85, "RPBE": -1.2, "PBEsol": -1.0}], "agreement": {"margin": 0.1, "all methods": {"on_each_member's_sign": {"agree": 1, "disagree": 0, "too_close_to_tell": 1}, "on_each_pair's_order": {"agree": 1, "disagree": 0}}, "RPBE against r²SCAN": {"on_each_member's_sign": {"agree": 1, "disagree": 0, "too_close_to_tell": 1}, "on_each_pair's_order": {"agree": 1, "disagree": 0}, "mean_difference": -0.315, "mean_absolute_difference_as_percent_of_the_mean_size": 68.5, "mean_absolute_difference_in_changes_between_members_as_percent_of_their_mean_size": 9.0}, "PBEsol against r²SCAN": {"on_each_member's_sign": {"agree": 1, "disagree": 0, "too_close_to_tell": 1}, "on_each_pair's_order": {"agree": 1, "disagree": 0}, "mean_difference": -0.135, "mean_absolute_difference_as_percent_of_the_mean_size": 29.3, "mean_absolute_difference_in_changes_between_members_as_percent_of_their_mean_size": 3.8}}}, {"quantity": "shift from the substrate's own line, of a surface atom that the species has changed, in eV", "methods_and_checks": ["Plane-wave PAW DFT in VASP 6.6.1, as the difference of total energies with and without a core hole, corrected on a surface for the hole's periodic images. Each functional takes the same structure, which r²SCAN+rVV10 in our DFT code relaxed, mostly from a learned potential's proposal. Each element's binding energies are tied to one measured line, so the functionals' agreement on their size shows little, and it's their changes between members that test them. The runs have a frozen core, and on our test molecules r²SCAN's 2p shifts of Al, Si, P and S were on average 6 to 7% larger than all-electron PySCF's, by up to 0.6 eV, and some metals' were off by as large a share or more. A small shift whose initial- and final-state parts nearly cancel can be off by a larger one. A member with unlike atoms of an element gives the sort that its note names. Unless the quantity names an element, that atom can be of another element from one member to the next, as the one that binds comes first. Outside metals each face has its own zero, its vacuum level, so a change of binding energy between faces includes that of their potentials, and spectra wouldn't show it as it stands. Members can differ in their site and coverage, and their own records have the known errors."], "members": [{"member": "NH3", "note": "2p3/2 of surface Al bonded to 6 Ni and 2 Al, and to N of the species; its sort is unchecked against measurements", "r²SCAN": 0.37, "RPBE": 0.36, "PBEsol": 0.37}, {"member": "H2O", "note": "2p3/2 of surface Al bonded to 6 Ni and 4 Al, and to O of the species; its sort is unchecked against measurements", "r²SCAN": 0.43, "RPBE": 0.42, "PBEsol": 0.42}], "agreement": {"margin": 0.1, "all methods": {"on_each_member's_sign": {"agree": 2, "disagree": 0}, "on_each_pair's_order": {"agree": 0, "disagree": 0, "too_close_to_tell": 1}}, "RPBE against r²SCAN": {"on_each_member's_sign": {"agree": 2, "disagree": 0}, "on_each_pair's_order": {"agree": 0, "disagree": 0, "too_close_to_tell": 1}, "mean_difference": -0.01, "mean_absolute_difference_as_percent_of_the_mean_size": 2.5, "mean_absolute_difference_in_changes_between_members_as_percent_of_their_mean_size": null}, "PBEsol against r²SCAN": {"on_each_member's_sign": {"agree": 2, "disagree": 0}, "on_each_pair's_order": {"agree": 0, "disagree": 0, "too_close_to_tell": 1}, "mean_difference": -0.005, "mean_absolute_difference_as_percent_of_the_mean_size": 1.3, "mean_absolute_difference_in_changes_between_members_as_percent_of_their_mean_size": null}}}]}